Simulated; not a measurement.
{"material": "Lu on β-Ga₂O₃(-201)", "family": "contacts to zinc oxide and gallium oxide", "design": {"semiconductor": "beta-Ga2O3", "face": "(-201)", "contact": "Lu"}, "name": "Lu on β-Ga₂O₃(-201)", "semiconductor": "beta-Ga2O3", "semiconductor_face": "(-201)", "contact": "Lu", "contact_structure": "hcp", "contact_space_group": "P6_3/mmc", "spin": "none, so any magnetic order is left out", "terminating_element": null, "segregated_element": null, "method": "Periodic cells of alternating semiconductor and contact, each with two interfaces and its own orientation of the contact, which takes the strain. The learned potential PET-MAD chose each cell's endings and arrangement. The DFT code then relaxed all but the semiconductor's middle in r²SCAN (PAW, 480 eV). That build's own runs of the bulk crystals set its energies and levels against tables of the crystals' lattices, energies of formation and HSE06 band edges. Those tables and the comparison with measurements were made beforehand, with older builds of the DFT code. A barrier joins r²SCAN's Fermi level to the bulk's HSE06 band edges through the electrostatic potential in that middle. It and the interface energy are means of the cell's two interfaces. The interface energy is against the bulk semiconductor and the strained contact, whose strain energy is the learned potential's, at the chemical potentials given, which are in the middle of any range that is left free, and against the pure element for any added atoms. That with no reservoir has each cell at the potentials that favour it least, of those that the two crystals allow. A relaxation has settled once its forces are under 0.12 eV/Å and the next step promises under 0.03 eV, or once they are under 0.35 eV/Å and two steps have gained under 0.03 eV.", "check_against_measurements": {"summary": "This method failed its comparison with measurements on such contacts. Against published electron barriers of 28 contacts on ZnO and β-Ga₂O₃, it was 0.57 eV off (root mean square), and 0.28 eV too low on average. The difference between two contacts was 0.75 eV off, which is worse than the 0.25 eV of predicting none, as it makes barriers vary with the metal far more than measured ones do. Compounds and interface energies are unchecked. That comparison came before the search was made to favour stoichiometric faces, and a rerun of most of its cases was still worse than predicting none. The calculated gaps of ZnO and β-Ga₂O₃ are only 2.50 and 4.19 eV, against a measured 3.35 (as quoted in Allen's thesis, University of Canterbury, 2008) and 4.88 (as quoted by Mock et al., Physical Review B 96, 245205, 2017), so hole barriers are probably too low. So these values are this method's, and aren't known to be a real contact's.", "properties": {}}, "notes": ["the 4f electrons of Lu are held in the core, as for a trivalent atom", "every interface is clean and at 0 K; the search lets the outer 3 to 4 Å of each crystal mix, which for a reactive metal can take up most or all of the contact, as that may be only 11 Å thick", "the search is short and can miss the lowest arrangement, and the barriers have no image lowering or band bending", "the k-mesh is shifted to leave out the zone's centre, so states at a band's very edge aren't sampled; a negative barrier means that the Fermi level lies in the band, and its size is rough", "in choosing the cells, any more or less O than a stoichiometric face has was priced at whichever end of the semiconductor's range of chemical potentials favours it least"], "caution": "Some of these results are doubtful; see the notes after them.", "electron_barrier_eV": -0.09, "hole_barrier_eV": 4.28, "hse06_band_gap_eV": 4.19, "interface_energy_J_per_m2": -8.17, "interface_energy_with_no_reservoir_J_per_m2": -5.68, "values_are": "means over the cells", "cells_without_a_result": 0, "barrier_standard_error_eV": 0.27, "barrier_standard_error_is": "from the 0.27 eV by which such a contact's cells usually scatter", "chemical_potentials_against_the_elements_eV": {"Ga": -2.61, "O": -1.74, "Lu": 0.0}, "cells": [{"contact_face": "(0001)", "contact_strains_percent": [6.9, -2.3], "area_angstrom2": 67.2, "formula": "Ga54Lu42O93", "electron_barrier_eV": -0.09, "hole_barrier_eV": 4.28, "interface_energy_J_per_m2": -8.17, "rough_electron_barriers_at_the_semiconductors_upper_and_lower_faces_from_the_field_in_its_middle_eV": null, "k_mesh": [4, 4, 1], "largest_force_eV_per_angstrom": 0.148, "relaxation_settled": false, "thickest_mixed_layer_angstrom": 5.9, "contact_atoms": 42, "contact_atoms_over_3.6_angstrom_from_the_semiconductors": 17, "structure_from_the_learned_potential": {"lattice_angstrom": [[-1.519, 7.369, 0.0], [-9.115, 0.0, 0.0], [-2.55, -1.088, 40.431]], "species": ["Lu", "Lu", "Lu", "Lu", "Lu", "Lu", "O", "O", "O", "O", "O", "O", "O", "Lu", "Lu", "Lu", "Lu", "Lu", "Lu", "O", "O", "O", "Ga", "Ga", "Ga", "Ga", "Ga", "Ga", "O", "O", "O", "O", "O", "O", "O", "O", "O", "Ga", "Ga", "Ga", "Ga", "Ga", "Ga", "O", "O", "O", "O", "O", "O", "O", "O", "O", "Ga", "Ga", "Ga", "Ga", "Ga", "Ga", "O", "O", "O", "O", "O", "O", "O", "O", "O", "Ga", "Ga", "Ga", "Ga", "Ga", "Ga", "O", "O", "O", "O", "O", "O", "O", "O", "O", "Ga", "Ga", "Ga", "Ga", "Ga", "Ga", "O", "O", "O", "O", "O", "O", "O", "O", "O", "Ga", "Ga", "Ga", "Ga", "Ga", "Ga", "O", "O", "O", "O", "O", "O", "O", "O", "O", "Ga", "Ga", "Ga", "Ga", "Ga", "Ga", "O", "O", "O", "O", "O", "O", "O", "O", "O", "Ga", "Ga", "Ga", "Ga", "Ga", "Ga", "O", "O", "O", "O", "O", "O", "O", "O", "O", "Ga", "Ga", "Ga", "Ga", "Lu", "Ga", "Ga", "O", "O", "O", "Lu", "Lu", "Lu", "Lu", "Lu", "O", "O", "O", "O", "O", "O", "O", "Lu", "Lu", "Lu", "Lu", "Lu", "O", "Lu", "Lu", "Lu", "Lu", "Lu", "Lu", "Lu", "Lu", "Lu", "Lu", "Lu", "Lu", "Lu", "Lu", "Lu", "Lu", "Lu", "Lu", "Lu"], "cartesian_positions_angstrom": [[-0.248, 1.738, -13.43], [-3.71, 2.728, -13.506], [-6.956, 4.188, -13.488], [-6.11, 0.446, -13.487], [-4.409, 6.716, -13.414], [-1.29, 5.128, -13.216], [-4.118, 1.086, -11.994], [-2.538, 3.458, -11.872], [-0.419, 1.509, -11.294], [-6.476, 0.354, -11.336], [-4.135, 6.253, -11.318], [-6.858, 4.264, -11.262], [-1.079, 5.523, -11.064], [-6.328, 6.333, -10.844], [-5.848, 2.381, -10.777], [-8.908, 3.72, -10.506], [-2.474, 1.511, -10.543], [-8.239, 0.109, -10.273], [-3.003, 4.781, -10.21], [-4.245, 2.975, -9.493], [-7.568, 2.29, -9.371], [-1.539, 3.146, -9.315], [-5.302, 7.036, -8.365], [-2.486, 7.12, -8.121], [-7.768, 6.164, -8.495], [-4.516, 2.919, -7.596], [-7.556, 2.77, -7.534], [-1.494, 2.98, -7.464], [-6.066, 3.792, -7.132], [-9.034, 3.798, -7.034], [-3.044, 3.894, -7.062], [-4.643, 6.272, -6.644], [-7.643, 6.17, -6.594], [-1.462, 1.226, -6.772], [-4.51, 1.226, -6.795], [-1.68, 6.256, -6.593], [-7.59, 1.196, -6.618], [-6.073, 0.552, -5.61], [-3.06, 0.541, -5.546], [-9.074, 0.539, -5.512], [-6.08, 5.207, -5.676], [-3.055, 5.244, -5.623], [-9.094, 5.205, -5.627], [-6.103, 7.007, -4.596], [-3.074, 7.009, -4.576], [-9.128, 6.941, -4.58], [-7.57, 4.528, -4.648], [-4.562, 4.537, -4.678], [-1.512, 4.519, -4.692], [-6.066, 2.073, -4.428], [-3.035, 2.099, -4.46], [-9.121, 2.077, -4.402], [-7.596, 2.919, -3.778], [-4.557, 2.919, -3.778], [-1.519, 2.919, -3.778], [-6.076, 6.838, -2.711], [-3.038, 6.838, -2.711], [-9.115, 6.838, -2.711], [-6.076, 0.329, -2.136], [-3.038, 0.329, -2.136], [-9.115, 0.329, -2.136], [-6.076, 5.181, -1.928], [-3.038, 5.181, -1.928], [-9.115, 5.181, -1.928], [-7.596, 2.778, -1.917], [-4.557, 2.778, -1.917], [-1.519, 2.778, -1.917], [-7.596, 4.521, -0.912], [-4.557, 4.521, -0.912], [-1.519, 4.521, -0.912], [-6.076, 1.811, -0.887], [-3.038, 1.811, -0.887], [-9.115, 1.811, -0.887], [-6.076, 3.554, 0.118], [-3.038, 3.554, 0.118], [-9.115, 3.554, 0.118], [-7.596, 1.152, 0.129], [-4.557, 1.152, 0.129], [-1.519, 1.152, 0.129], [-7.596, 6.003, 0.337], [-4.557, 6.003, 0.337], [-1.519, 6.003, 0.337], [-9.115, 6.863, 0.912], [-6.076, 6.863, 0.912], [-3.038, 6.863, 0.912], [-6.076, 3.413, 1.979], [-3.038, 3.413, 1.979], [-9.115, 3.413, 1.979], [-7.596, 4.273, 2.554], [-4.557, 4.273, 2.554], [-1.519, 4.273, 2.554], [-6.076, 1.755, 2.762], [-3.038, 1.755, 2.762], [-9.115, 1.755, 2.762], [-9.115, 6.722, 2.774], [-6.076, 6.722, 2.774], [-3.038, 6.722, 2.774], [-7.596, 1.096, 3.778], [-4.557, 1.096, 3.778], [-1.519, 1.096, 3.778], [-7.596, 5.754, 3.804], [-4.557, 5.754, 3.804], [-1.519, 5.754, 3.804], [-6.074, 0.129, 4.834], [-3.038, 0.133, 4.833], [-9.115, 0.128, 4.838], [-9.119, 5.122, 4.863], [-6.072, 5.117, 4.866], [-3.038, 5.118, 4.858], [-7.599, 2.557, 5.071], [-4.569, 2.546, 5.059], [-1.506, 2.55, 5.053], [-9.114, 3.449, 5.583], [-6.081, 3.44, 5.578], [-3.037, 3.426, 5.529], [-4.556, 7.387, 6.671], [-10.629, 7.394, 6.682], [-7.593, 7.364, 6.68], [-1.522, 0.845, 7.317], [-4.56, 0.835, 7.326], [-7.583, 0.859, 7.308], [-3.034, 3.29, 7.393], [-6.066, 3.316, 7.47], [-9.134, 3.339, 7.464], [-7.582, 5.751, 7.552], [-4.531, 5.795, 7.605], [-1.528, 5.824, 7.656], [-1.486, 2.407, 8.422], [-4.581, 2.388, 8.423], [-7.613, 2.348, 8.504], [-6.057, 5.026, 8.504], [-9.111, 5.065, 8.556], [-3.034, 4.967, 8.451], [-7.62, 4.072, 9.462], [-1.641, 4.045, 9.55], [-3.041, 1.747, 9.513], [-4.44, 4.039, 9.524], [-9.138, 1.655, 9.526], [-6.075, 1.68, 9.603], [-9.073, 6.457, 9.957], [-5.989, 6.406, 9.954], [-3.037, 6.459, 10.416], [-9.041, 0.062, 10.388], [-3.026, 0.168, 10.413], [-6.052, -0.067, 10.722], [-6.016, 2.338, 11.538], [-3.024, 3.369, 11.164], [-8.053, 3.899, 11.347], [-5.931, 5.475, 11.842], [-2.751, 1.086, 12.1], [-8.89, 0.136, 12.315], [-2.226, 4.587, 12.916], [-3.213, 6.542, 12.903], [-8.687, 2.038, 13.362], [-9.046, 5.754, 13.203], [-4.54, 0.703, 13.444], [-6.063, 3.706, 13.848], [-7.056, 1.883, 14.972], [-8.271, 4.083, 14.295], [-1.112, 2.301, 14.852], [-4.196, 2.617, 14.594], [-1.565, 6.45, 14.875], [-4.495, 7.03, 14.663], [-7.439, 6.703, 14.58], [-2.456, 3.98, 15.007], [-1.561, 0.556, 16.022], [-7.431, -0.121, 16.082], [-5.842, 6.014, 16.11], [-8.382, 3.216, 16.301], [-8.877, 1.184, 17.038], [-5.068, 2.352, 16.542], [-2.659, 2.647, 18.907], [-6.073, 3.918, 19.071], [-9.196, 5.086, 19.044], [-3.482, 6.045, 18.926], [-5.1, 0.105, 18.97], [-8.452, 1.28, 19.077], [-3.815, 4.231, 21.641], [-7.08, 5.571, 21.685], [-10.416, 6.622, 21.653], [-2.934, 0.573, 21.636], [-6.283, 1.763, 21.675], [-9.6, 3.112, 21.649], [-2.658, 2.654, 24.354], [-5.968, 3.784, 24.326], [-9.138, 5.124, 24.328], [-3.4, 6.134, 24.416], [-5.094, 0.17, 24.318], [-8.521, 1.303, 24.264]]}, "structure_relaxed_in_r2scan": {"lattice_angstrom": [[-1.519, 7.369, 0.0], [-9.115, 0.0, 0.0], [-2.458, -1.123, 40.559]], "species": ["Lu", "Lu", "Lu", "Lu", "Lu", "Lu", "O", "O", "O", "O", "O", "O", "O", "Lu", "Lu", "Lu", "Lu", "Lu", "Lu", "O", "O", "O", "Ga", "Ga", "Ga", "Ga", "Ga", "Ga", "O", "O", "O", "O", "O", "O", "O", "O", "O", "Ga", "Ga", "Ga", "Ga", "Ga", "Ga", "O", "O", "O", "O", "O", "O", "O", "O", "O", "Ga", "Ga", "Ga", "Ga", "Ga", "Ga", "O", "O", "O", "O", "O", "O", "O", "O", "O", "Ga", "Ga", "Ga", "Ga", "Ga", "Ga", "O", "O", "O", "O", "O", "O", "O", "O", "O", "Ga", "Ga", "Ga", "Ga", "Ga", "Ga", "O", "O", "O", "O", "O", "O", "O", "O", "O", "Ga", "Ga", "Ga", "Ga", "Ga", "Ga", "O", "O", "O", "O", "O", "O", "O", "O", "O", "Ga", "Ga", "Ga", "Ga", "Ga", "Ga", "O", "O", "O", "O", "O", "O", "O", "O", "O", "Ga", "Ga", "Ga", "Ga", "Ga", "Ga", "O", "O", "O", "O", "O", "O", "O", "O", "O", "Ga", "Ga", "Ga", "Ga", "Lu", "Ga", "Ga", "O", "O", "O", "Lu", "Lu", "Lu", "Lu", "Lu", "O", "O", "O", "O", "O", "O", "O", "Lu", "Lu", "Lu", "Lu", "Lu", "O", "Lu", "Lu", "Lu", "Lu", "Lu", "Lu", "Lu", "Lu", "Lu", "Lu", "Lu", "Lu", "Lu", "Lu", "Lu", "Lu", "Lu", "Lu", "Lu"], "cartesian_positions_angstrom": [[-0.322, 1.759, -13.379], [-3.708, 2.631, -13.437], [-6.961, 4.163, -13.427], [-6.191, 0.412, -13.441], [-4.41, 6.746, -13.434], [-1.348, 5.05, -13.112], [-3.94, 0.986, -11.944], [-2.554, 3.403, -11.838], [-0.403, 1.56, -11.271], [-6.369, 0.382, -11.316], [-4.098, 6.017, -11.466], [-6.864, 4.235, -11.305], [-1.061, 5.467, -10.986], [-6.187, 6.318, -10.904], [-5.814, 2.392, -10.694], [-8.88, 3.695, -10.506], [-2.439, 1.593, -10.489], [-8.2, 0.092, -10.418], [-2.995, 4.75, -10.159], [-4.171, 2.872, -9.457], [-7.512, 2.314, -9.364], [-1.498, 3.174, -9.278], [-4.882, 6.473, -8.488], [-2.345, 7.114, -8.197], [-7.518, 6.18, -8.482], [-4.498, 2.901, -7.564], [-7.542, 2.775, -7.527], [-1.475, 2.972, -7.435], [-6.054, 3.759, -7.054], [-9.018, 3.801, -7.011], [-3.024, 3.85, -6.992], [-4.637, 6.227, -6.543], [-7.599, 6.184, -6.579], [-1.464, 1.226, -6.733], [-4.542, 1.309, -6.626], [-1.64, 6.245, -6.584], [-7.585, 1.23, -6.559], [-6.048, 0.58, -5.609], [-3.07, 0.568, -5.592], [-9.075, 0.542, -5.519], [-6.081, 5.212, -5.628], [-3.058, 5.254, -5.618], [-9.1, 5.234, -5.646], [-6.104, 7.0, -4.561], [-3.061, 7.016, -4.561], [-9.122, 6.946, -4.565], [-7.587, 4.539, -4.619], [-4.559, 4.549, -4.61], [-1.504, 4.529, -4.661], [-6.076, 2.061, -4.351], [-3.029, 2.077, -4.392], [-9.12, 2.065, -4.363], [-7.596, 2.919, -3.778], [-4.557, 2.919, -3.778], [-1.519, 2.919, -3.778], [-6.076, 6.838, -2.711], [-3.038, 6.838, -2.711], [-9.115, 6.838, -2.711], [-6.076, 0.329, -2.136], [-3.038, 0.329, -2.136], [-9.115, 0.329, -2.136], [-6.076, 5.181, -1.928], [-3.038, 5.181, -1.928], [-9.115, 5.181, -1.928], [-7.596, 2.778, -1.917], [-4.557, 2.778, -1.917], [-1.519, 2.778, -1.917], [-7.596, 4.521, -0.912], [-4.557, 4.521, -0.912], [-1.519, 4.521, -0.912], [-6.076, 1.811, -0.887], [-3.038, 1.811, -0.887], [-9.115, 1.811, -0.887], [-6.076, 3.554, 0.118], [-3.038, 3.554, 0.118], [-9.115, 3.554, 0.118], [-7.596, 1.152, 0.129], [-4.557, 1.152, 0.129], [-1.519, 1.152, 0.129], [-7.596, 6.003, 0.337], [-4.557, 6.003, 0.337], [-1.519, 6.003, 0.337], [-9.115, 6.863, 0.912], [-6.076, 6.863, 0.912], [-3.038, 6.863, 0.912], [-6.076, 3.413, 1.979], [-3.038, 3.413, 1.979], [-9.115, 3.413, 1.979], [-7.596, 4.273, 2.554], [-4.557, 4.273, 2.554], [-1.519, 4.273, 2.554], [-6.076, 1.755, 2.762], [-3.038, 1.755, 2.762], [-9.115, 1.755, 2.762], [-9.115, 6.722, 2.774], [-6.076, 6.722, 2.774], [-3.038, 6.722, 2.774], [-7.596, 1.096, 3.778], [-4.557, 1.096, 3.778], [-1.519, 1.096, 3.778], [-7.596, 5.754, 3.804], [-4.557, 5.754, 3.804], [-1.519, 5.754, 3.804], [-6.074, 0.136, 4.818], [-3.045, 0.126, 4.817], [-9.118, 0.13, 4.818], [-9.119, 5.1, 4.812], [-6.072, 5.101, 4.819], [-3.041, 5.097, 4.827], [-7.593, 2.586, 5.02], [-4.559, 2.564, 5.03], [-1.523, 2.572, 5.02], [-9.117, 3.441, 5.583], [-6.073, 3.44, 5.59], [-3.042, 3.432, 5.598], [-4.578, 7.368, 6.674], [-10.636, 7.384, 6.684], [-7.601, 7.394, 6.693], [-1.541, 0.841, 7.264], [-4.558, 0.845, 7.325], [-7.598, 0.892, 7.244], [-3.058, 3.29, 7.449], [-6.031, 3.344, 7.45], [-9.153, 3.31, 7.43], [-7.625, 5.719, 7.41], [-4.568, 5.756, 7.559], [-1.542, 5.765, 7.539], [-1.492, 2.381, 8.413], [-4.588, 2.388, 8.513], [-7.582, 2.321, 8.537], [-6.154, 5.061, 8.414], [-9.131, 5.033, 8.498], [-3.041, 5.053, 8.532], [-7.652, 4.069, 9.407], [-1.597, 4.034, 9.527], [-3.012, 1.701, 9.575], [-4.352, 4.038, 9.644], [-9.136, 1.617, 9.451], [-6.065, 1.735, 9.54], [-9.031, 6.449, 9.775], [-6.012, 6.244, 9.953], [-3.022, 6.437, 9.974], [-9.01, -0.01, 10.279], [-3.072, 0.009, 10.314], [-6.116, -0.823, 11.107], [-6.07, 1.974, 11.466], [-2.754, 3.296, 11.171], [-8.007, 3.771, 11.347], [-5.323, 4.604, 11.459], [-2.887, 0.583, 12.093], [-8.999, -0.086, 12.134], [-2.137, 4.469, 13.122], [-3.184, 6.407, 13.041], [-8.598, 1.582, 13.485], [-9.15, 5.417, 13.394], [-4.641, 0.377, 13.406], [-6.042, 3.392, 13.776], [-7.04, 1.684, 15.12], [-8.155, 3.741, 14.153], [-1.119, 2.167, 14.818], [-4.317, 2.216, 14.546], [-1.528, 6.991, 14.631], [-4.526, 6.876, 14.711], [-7.498, 6.48, 14.649], [-2.668, 3.548, 15.001], [-1.6, 0.488, 16.042], [-7.495, -0.244, 16.12], [-5.885, 5.808, 16.056], [-8.455, 3.103, 16.222], [-8.941, 1.118, 17.062], [-5.18, 2.083, 16.532], [-2.561, 2.577, 18.926], [-5.943, 3.865, 19.124], [-8.992, 5.066, 19.055], [-3.327, 5.977, 19.025], [-4.945, 0.005, 19.063], [-8.31, 1.226, 19.055], [-3.74, 4.136, 21.744], [-6.994, 5.476, 21.802], [-10.346, 6.545, 21.766], [-2.858, 0.504, 21.762], [-6.25, 1.694, 21.736], [-9.535, 3.045, 21.679], [-2.467, 2.589, 24.432], [-5.76, 3.679, 24.429], [-8.983, 5.05, 24.449], [-3.278, 6.076, 24.597], [-4.959, 0.146, 24.409], [-8.308, 1.243, 24.377]]}}], "notes_on_the_results": {"why_null": "Values of rough_electron_barriers_at_the_semiconductors_upper_and_lower_faces_from_the_field_in_its_middle_eV that aren't known to be sound are left out.", "notes": ["in cell 1 one or more of the contact's atoms have at least four O neighbours, as in their oxide, which the mixed layer's thickness can miss; the barrier is that of this reacted interface", "in cell 1 the two interfaces together hold much more O than the semiconductor's formula gives, as the search could add and remove atoms; a real contact with less O to draw on could have another barrier", "the relaxation of cell 1 stopped before it had settled, so those values aren't a fully relaxed interface's", "at electron barriers under 0.31 eV the Fermi level is inside r²SCAN's own conduction band, whose electrons may hold the barrier up", "in its cell the two crystals have mixed, so the interface isn't abrupt: the barrier there is that of the mixed layer found, and not of the contact's own crystal and face, and the interface energy includes the heat of that reaction, as far as this thin cell and short search let it go", "the search could add or remove atoms at the chemical potentials given, as if from a reservoir, and the interface energy includes what that gained; had the two crystals been their only source, with pure elements left over, the same cells would give −5.68 J/m², or less if those elements reacted in turn", "the valence edge is the highest level on the k-mesh, without spin–orbit coupling, so the gap and the hole barrier may be a little over this method's converged values", "the bulk lattices, and any relaxation that isn't's, with its printed forces, are from older builds, which hold a lanthanide's 4f shell in the core by other PAW files: pslibrary's, with an added f projector"]}, "run_times": ["structure search with the learned potential PET-MAD (189 atoms): 990 s on 16 vCPUs (AMD EPYC).", "r²SCAN relaxation (189 atoms): 4,355 s on 16 vCPUs (AMD EPYC).", "r²SCAN single point of a contact's cell (189 atoms): 217 s on 32 vCPUs (AMD EPYC).", "r²SCAN single point of the bulk semiconductor in the DFT code (10 atoms): 6 s on 16 vCPUs (AMD EPYC).", "r²SCAN single points of the bulk references in the DFT code, 4 runs (2 to 10 atoms): 6 to 8 s each on 8 vCPUs (AMD EPYC, Intel Xeon)."]}